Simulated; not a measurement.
{"formula": "In4Sn3O12", "space_group": "P1", "property": "lattice thermal conductivity", "of": {"temperature_K": 600}, "method": {"name": "the phonons' Boltzmann equation with three-phonon, four-phonon and isotope scattering, and wave-like tunnelling between branches, on forces from r²SCAN", "program": "The DFT code, phono3py 4.13 and FourPhonon 1.3, with our own scripts for the force constants", "known_error": "In our test of r²SCAN near 300 K on 7 crystals with such strongly damped phonons, it was typically a factor of 1.4 from the measured value, and mostly too low."}, "notes": ["The crystal is taken as perfectly ordered, and any mixing of its elements on one kind of site, as in a solid solution, would usually lower the conductivity, and greatly if their masses differ widely.", "The conductivity is a mean over directions, for the perfect lattice as it is at 0 K, whether or not that survives to this temperature.", "The force constants were fitted to the forces in 296 randomly displaced supercells, with Born charges found by perturbation theory with r²SCAN.", "The strongest bonds set the cubic forces' share, which says little of a loosely held atom.", "The carriers' medians are weighted by the heat that each mode carries, and that of the free path needn't be the product of the other two. These medians follow whichever modes still carry the heat, so more scattering can raise them.", "Branches are counted from the lowest at each wavevector.", "The phonons' mesh has 343 wavevectors, and a listed mode's share of the heat is that of all its equivalent wavevectors together. The modes nearest Γ also stand for the longer waves that the mesh misses, so their shares, and those of the lowest frequencies, depend on the mesh. The four-phonon rates are sampled at random, so the lifetime and share of a mode that is scattered mostly that way can be far off.", "Tunnelling between branches is in the conductivity, and is left out of the shares of the heat and of the medians.", "The grains' walls are taken to scatter every phonon. The values by axis within one grain have the bulk crystal's tunnelling.", "An element's sites are numbered in the order in which the structure lists them.", "Wavevectors q are in the reciprocal axes of the conventional cell.", "The values leave out spin–orbit coupling.", "The remaining notes are on the crystal's structure and ground state.", "The gap of an oxide of Zn, Cd, In or tetravalent Sn in r²SCAN is often half the real one."], "caution": "Some of these results are doubtful; see the notes after them.", "values": {"conductivity_W_per_m_K": 2.1, "conductivity_by_axis_W_per_m_K": {"a": 2.0, "b": 2.0, "c": 2.0}, "principal_conductivities_W_per_m_K": [1.9, 1.9, 2.4], "isotopically_pure_conductivity_W_per_m_K": 2.1, "conductivity_in_100_nm_grains_W_per_m_K": 1.8, "conductivity_by_axis_within_one_100_nm_grain_W_per_m_K": {"a": 1.8, "b": 1.7, "c": 1.7}, "frequency_below_which_heat_is_carried_in_100_nm_grains_cm-1": {"50%": 55, "90%": 234}, "percent_of_heat_by_the_lowest_three_branches_in_100_nm_grains": 72, "lattice_thermal_diffusivity_mm2_per_s": 0.66, "isochoric_heat_capacity_MJ_per_m3_K": 3.17, "heat_carriers": {"median_free_path_nm": 16, "median_speed_km_per_s": 3.2, "median_lifetime_ps": 4.8, "percent_of_heat_capacity_that_carries_half_the_heat": 0.23}, "frequency_below_which_heat_is_carried_cm-1": {"50%": 47, "90%": 181}, "percent_of_heat_by_frequency_cm-1": {"0 to 50": 55, "50 to 100": 25, "100 to 150": 7, "150 to 200": 4, "200 to 250": 2, "250 to 300": 1, "300 to 350": 1, "over 350": 5}, "percent_of_heat_by_branch": {"1": 15, "2": 45, "3": 19, "4": 1, "5": 1, "6": 1, "7 to 57": 19}, "modes_that_carry_the_most_heat": [{"branch": 2, "at": "q = (0, 0, 1/7)", "equivalent_wavevectors": 2, "frequency_cm-1": 28, "speed_km_per_s": 3.7, "lifetime_ps": 32, "percent_of_heat": 6.6}, {"branch": 2, "at": "q = (0, 1/7, 0)", "equivalent_wavevectors": 2, "frequency_cm-1": 28, "speed_km_per_s": 3.7, "lifetime_ps": 31, "percent_of_heat": 6.5}, {"branch": 2, "at": "q = (1/7, 0, 0)", "equivalent_wavevectors": 2, "frequency_cm-1": 29, "speed_km_per_s": 3.7, "lifetime_ps": 27, "percent_of_heat": 5.7}, {"branch": 3, "at": "q = (0, 0, 1/7)", "equivalent_wavevectors": 2, "frequency_cm-1": 45, "speed_km_per_s": 5.6, "lifetime_ps": 8.9, "percent_of_heat": 4.3}, {"branch": 2, "at": "q = (0, 1/7, −1/7)", "equivalent_wavevectors": 2, "frequency_cm-1": 36, "speed_km_per_s": 3.5, "lifetime_ps": 18, "percent_of_heat": 3.3}, {"branch": 2, "at": "q = (1/7, −1/7, 0)", "equivalent_wavevectors": 2, "frequency_cm-1": 36, "speed_km_per_s": 3.5, "lifetime_ps": 17, "percent_of_heat": 3.3}, {"branch": 3, "at": "q = (1/7, 0, 0)", "equivalent_wavevectors": 2, "frequency_cm-1": 49, "speed_km_per_s": 5.9, "lifetime_ps": 5.3, "percent_of_heat": 2.9}, {"branch": 2, "at": "q = (1/7, 0, −1/7)", "equivalent_wavevectors": 2, "frequency_cm-1": 36, "speed_km_per_s": 3.5, "lifetime_ps": 15, "percent_of_heat": 2.8}], "heat_capacity_weighted_anharmonic_linewidth_percent_of_frequency": 7.2, "cubic_forces_at_classical_thermal_displacements_percent_of_harmonic": 20, "four_phonon_percent_of_heat_carrying_phonons_scattering": 24, "tunnelling_percent_of_conductivity": 42}, "structure": {"cell": {"a": 6.184, "b": 6.242, "c": 6.273, "alpha": 99.47, "beta": 99.46, "gamma": 99.46}, "sites": [["In", "1a", 0, 0, 0], ["In", "1a", 0.0924, 0.5525, 0.2547], ["In", "1a", 0.5343, 0.2897, 0.18], ["In", "1a", 0.7058, 0.8153, 0.4666], ["Sn", "1a", 0.2558, 0.0831, 0.5444], ["Sn", "1a", 0.3968, 0.6902, 0.8627], ["Sn", "1a", 0.7922, 0.3746, 0.7243], ["O", "1a", 0.0781, 0.5859, 0.9063], ["O", "1a", 0.2159, 0.2647, 0.294], ["O", "1a", 0.3022, 0.7595, 0.5544], ["O", "1a", 0.3403, 0.0032, 0.9568], ["O", "1a", 0.4521, 0.373, 0.7511], ["O", "1a", 0.478, 0.6252, 0.1739], ["O", "1a", 0.574, 0.105, 0.4609], ["O", "1a", 0.7147, 0.7684, 0.8058], ["O", "1a", 0.8106, 0.2736, 0.0248], ["O", "1a", 0.8144, 0.4975, 0.4479], ["O", "1a", 0.9856, 0.1179, 0.6822], ["O", "1a", 0.9841, 0.8667, 0.2874]], "relaxed_in": "r²SCAN", "starting_structure": "a calculated one from the Materials Project"}, "ground_state": {"method": "r²SCAN", "program": "dft", "energy_above_hull_meV_per_atom": 40, "magnetic_order": "none"}, "notes_on_the_results": {"notes": ["The direction of the lowest principal value lies 37° from b.", "The conductivity would be 24% higher without four-phonon scattering, and unchanged in the relaxation-time approximation.", "Our own correction for the longest sound waves, which phono3py's mesh samples poorly, gives 13% of the conductivity.", "Tunnelling isn't calculated again for the mean values without four-phonon scattering, with one isotope of each element and in grains, but is held at 0.88 W/(m K).", "By the fitted force constants, the lowest optical mode at Γ is 96 cm⁻¹, with 48% of its kinetic energy on Sn (29% on Sn3 and 17% on Sn1), 35% on In (14% on In1 and 14% on In3) and 17% on O; and the lowest mode of the waves that double the cell, at q = (1/2, 1/2, 1/2), is 48 cm⁻¹, with 45% of its kinetic energy on Sn (24% on Sn3 and 15% on Sn1), 33% on In (19% on In1) and 21% on O.", "At 600 K its phonons are strongly damped. Heat then also shifts their frequencies, which is left out, and can change the value by a third or more.", "A separate calculation of its harmonic spectrum, by frozen waves, found no imaginary mode at its own wavevectors."]}, "run_times": {"this_property": ["Drawing of randomly displaced supercells: 9 s on 4 vCPUs (AMD EPYC).", "r²SCAN single point, 300 runs: from 9 s (57 atoms, 2×2×2 k-mesh) to 46 s (95 atoms, 16 k-points) on 16 vCPUs (AMD EPYC), summing to 96 min.", "r²SCAN DFPT permittivity and Born charges with their ground state (19 atoms, 75 k-points, further k-points of its own for the field's response): 3.7 min on 16 vCPUs (AMD EPYC).", "phono3py and FourPhonon, phonon Boltzmann transport with three-phonon scattering and randomly sampled four-phonon processes, after a fit of force constants to given forces (19 atoms, 343 three-phonon q-points): 36 min on 32 vCPUs (Intel Xeon).", "Together these used 46 vCPU-hours."]}}